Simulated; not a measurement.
{"material": "amorphous SiO₂/largely crystalline HfO₂ with an oxide layer of Sr", "family": "dipole layers between amorphous silica and largely crystalline hafnia", "design": {"dopant": "Sr", "codopant": null, "share": 50}, "added_cations_1e14_per_cm2": {"Sr": 7.26}, "method": "Learned potentials made this structure. NEP89 quenched the two films, and PET-MAD relaxed them, and then, with every mass set to 25 u, melted the middle of the stack at 5000 K, held it at 3200 K for 4.5 ps, cooled it to 1400 K in 9 ps and then to 100 K, and relaxed it. r²SCAN at 500 eV (PAW, Γ point, dipole correction) then relaxed it for up to 12 steps, towards 0.12 eV/Å. Atoms tagged 0 stayed where the potentials put them, and those tagged 2 moved as one body. The undoped stacks' and crystalline oxides' values were calculated beforehand in the DFT code, with the same PAW files. A threshold shift is the vacuum step of a blank, which is the same stack with a layer of HfO₂, less this stack's.", "check_against_measurements": "This method missed its check: for six elements, differences between mean shifts were 0.32 V off, where 0.25 was allowed and predicting no change gives 0.44. That supports a large change's direction, and not its size. The other quantities are unchecked. Measured with Sr alone, in other stacks: the most negative of five caps of unknown dose (Kirsch et al., Applied Physics Letters, 2008), whose shifts were 0.25 to 0.6 V in size (Sivasubramani et al., VLSI Symposium 2007).", "limits": "There is no silicon channel, gate metal or fixed charge, and the layer was put at the interface by hand. The potentials have no explicit long-range electrostatics. PET-MAD's energies favour large dipoles more than r²SCAN's do, so it probably exaggerates differences between layers. The slab's free faces can set its gap. The melt's height is fixed by an assumed volume for each oxide, which the added thickness mostly repeats.", "note": "This is one small glass. Its step scatters from glass to glass by 0.6 to 1.2 V, depending on the layer, so only the mean of many is a prediction. A state's shares are as the DFT code divides it among the atoms, and another division would give other shares.", "zero_of_the_shifts": "The blank only adds HfO₂ to HfO₂, which should shift nothing, yet its vacuum step lies 0.26 ± 0.05 V from that of the stack with no layer, for an unknown cause. So the zero of these shifts is unsure by about that much, and those from the blank were mostly more negative than the measured ones.", "threshold_shift_of_all_cells_V": {"mean": -1.185, "standard_error": 0.085, "cells": 127, "mean_from_the_stack_with_no_layer": -0.909}, "r2SCAN": {"vacuum_step_hafnia_less_silica_eV": -1.044, "slab_gap_eV": 4.309, "highest_filled_state_shares": {"O": 0.95, "Si": 0.03, "Hf": 0.0, "Sr": 0.02}, "lowest_empty_state_shares": {"O": 0.39, "Si": 0.0, "Hf": 0.61, "Sr": 0.0}, "threshold_shift_V": 0.296, "largest_force_left_eV_per_angstrom": 0.089, "dopants": {"Sr": {"effective_coordination_number": 4.92, "oxygen_bond_angstrom": 2.494, "share_of_its_oxygens_on_Si": 0.59, "share_of_its_oxygens_on_Hf": 0.62}}, "Si_O_Si_bridges": 41, "oxygens_on_one_Si": 14, "O_O_bonds": 0}, "structure_from_the_learned_potentials": {"cell_angstrom": [10.5, 10.5, 29.0], "elements": "O Si Si O Si Si O O O O O O O O Si Si O Si O O Si O Si O O O O O O O O O Si Si Si Si O Si O O O O O O O O O Si Si Si O O Si O Si Si Si O O Si O Si O O O O O O O O Si O O O O Hf O Hf Hf O O Hf O O Hf O O O O O O O O O Hf O O O O Hf Hf O Hf Hf Hf O O Hf O Hf O O Hf Hf Hf O Hf O Hf Hf O Hf O O O O O O O O O O O O Hf O O Hf O O Hf Hf O O Sr O O Sr O O Sr O Sr Sr O O O Sr Sr Sr", "tags": "0011110101001001111010101000011110000011100111111000010001011110000010012121122121112112222211121212122112222122222112121111111221211112222112121111111111111111", "positions_angstrom": [[3.792, 8.636, 7.611], [7.759, 6.128, 5.878], [9.698, 1.264, 9.442], [5.416, 9.566, 12.167], [0.022, 8.798, 8.933], [1.502, 8.001, 11.57], [2.529, 9.743, 5.682], [4.079, 5.154, 9.798], [0.84, 8.974, 7.485], [9.675, 7.374, 8.974], [9.82, 1.981, 8.014], [0.315, 0.647, 5.994], [2.496, 8.745, 12.581], [5.934, 2.507, 5.588], [5.158, 8.145, 8.352], [5.096, 9.872, 10.605], [8.49, 2.051, 10.176], [3.212, 1.082, 9.058], [0.165, 7.554, 12.353], [5.305, 6.587, 7.97], [4.352, 0.846, 16.694], [7.894, 6.068, 7.489], [3.243, 5.638, 11.126], [7.062, 10.428, 5.542], [6.361, 3.105, 9.589], [6.581, 5.103, 5.43], [7.075, 1.338, 7.74], [5.059, 8.904, 5.305], [7.426, 7.683, 5.469], [5.206, 8.417, 9.911], [2.098, 6.702, 10.74], [6.218, 0.432, 10.1], [7.778, 3.528, 10.313], [0.003, 4.905, 6.017], [1.467, 10.311, 6.767], [2.9, 5.617, 5.811], [6.392, 8.9, 7.61], [5.436, 4.038, 5.895], [0.94, 8.909, 10.264], [4.165, 6.16, 12.287], [10.364, 3.393, 12.644], [0.161, 3.307, 5.864], [8.515, 2.015, 5.691], [7.579, 3.972, 11.811], [2.544, 4.248, 11.687], [0.342, 1.458, 10.567], [2.803, 2.364, 9.936], [0.286, 1.927, 12.173], [6.086, 1.619, 8.974], [7.073, 1.446, 6.122], [10.377, 5.223, 7.616], [4.625, 1.343, 8.319], [3.629, 8.592, 5.975], [8.674, 4.807, 9.631], [6.535, 8.962, 5.971], [9.963, 1.967, 6.394], [4.356, 5.309, 8.235], [4.394, 2.309, 12.171], [9.2, 5.596, 5.296], [3.002, 2.7, 11.521], [3.605, 10.433, 10.202], [6.434, 8.483, 12.999], [9.519, 10.125, 9.187], [1.372, 5.433, 5.343], [4.016, 4.548, 5.224], [2.956, 5.472, 7.437], [5.168, 4.098, 7.511], [2.117, 0.875, 7.841], [1.936, 1.848, 12.495], [3.246, 7.139, 5.404], [9.157, 5.873, 8.469], [9.986, 0.855, 13.041], [4.273, 7.457, 23.776], [9.606, 9.135, 18.105], [0.776, 10.271, 23.731], [5.839, 4.983, 19.513], [9.571, 4.264, 17.755], [0.775, 3.651, 22.241], [4.276, 8.903, 22.254], [6.279, 6.956, 19.238], [6.027, 5.066, 21.759], [2.471, 4.609, 19.478], [9.164, 5.037, 14.786], [6.159, 9.221, 17.82], [4.274, 3.65, 22.243], [7.724, 7.421, 16.503], [0.115, 2.161, 16.109], [6.027, 10.316, 21.769], [0.774, 5.017, 23.716], [7.773, 10.27, 23.73], [7.777, 5.018, 23.716], [2.525, 5.065, 21.76], [6.053, 4.526, 17.653], [9.092, 6.654, 18.759], [4.485, 7.822, 18.439], [7.772, 2.213, 23.772], [4.617, 7.494, 16.507], [7.772, 7.458, 23.774], [5.515, 7.646, 14.049], [6.024, 6.313, 23.346], [5.161, 3.519, 16.174], [4.273, 2.211, 23.774], [0.775, 8.905, 22.256], [9.565, 4.938, 19.677], [6.132, 8.617, 15.759], [2.526, 2.536, 21.959], [9.525, 7.79, 21.964], [7.775, 8.904, 22.255], [9.524, 10.317, 21.774], [7.746, 8.163, 18.502], [6.024, 7.79, 21.963], [2.524, 10.317, 21.772], [9.524, 6.312, 23.346], [9.523, 1.069, 23.355], [2.524, 6.312, 23.346], [0.775, 9.019, 20.135], [9.124, 5.861, 16.476], [0.775, 2.213, 23.771], [9.699, 10.463, 19.65], [6.024, 1.066, 23.353], [0.985, 6.071, 19.446], [0.591, 7.674, 18.346], [3.905, 4.635, 15.085], [4.294, 3.709, 20.103], [8.994, 1.56, 18.824], [0.624, 3.641, 20.103], [1.02, 0.907, 19.104], [9.524, 2.538, 21.96], [4.279, 10.269, 23.728], [2.009, 3.617, 17.85], [4.276, 5.016, 23.716], [2.447, 8.469, 18.223], [7.89, 9.409, 20.087], [7.714, 4.161, 20.082], [0.236, 2.503, 17.966], [9.526, 5.065, 21.758], [6.023, 2.537, 21.96], [7.774, 3.652, 22.242], [2.525, 7.791, 21.964], [3.628, 0.41, 18.088], [2.509, 10.074, 19.539], [2.525, 1.068, 23.354], [4.254, 9.129, 20.09], [0.775, 7.457, 23.775], [1.827, 3.372, 14.943], [5.627, 1.708, 17.216], [7.469, 7.692, 12.103], [3.296, 6.935, 14.431], [0.339, 6.816, 16.565], [3.594, 1.924, 15.728], [6.163, 0.77, 19.42], [6.517, 3.312, 14.883], [8.757, 2.539, 14.486], [3.628, 0.255, 13.472], [7.197, 9.436, 14.114], [4.716, 10.128, 15.668], [3.888, 6.009, 19.03], [9.187, 9.404, 12.048], [9.282, 5.626, 12.418], [5.536, 4.333, 12.966]]}, "structure_after_r2SCAN": {"cell_angstrom": [10.5, 10.5, 29.0], "elements": "O Si Si O Si Si O O O O O O O O Si Si O Si O O Si O Si O O O O O O O O O Si Si Si Si O Si O O O O O O O O O Si Si Si O O Si O Si Si Si O O Si O Si O O O O O O O O Si O O O O Hf O Hf Hf O O Hf O O Hf O O O O O O O O O Hf O O O O Hf Hf O Hf Hf Hf O O Hf O Hf O O Hf Hf Hf O Hf O Hf Hf O Hf O O O O O O O O O O O O Hf O O Hf O O Hf Hf O O Sr O O Sr O O Sr O Sr Sr O O O Sr Sr Sr", "tags": "0011110101001001111010101000011110000011100111111000010001011110000010012121122121112112222211121212122112222122222112121111111221211112222112121111111111111111", "positions_angstrom": [[3.792, 8.636, 7.611], [7.759, 6.128, 5.878], [9.665, 1.246, 9.423], [5.327, 9.58, 12.16], [0.001, 8.798, 8.911], [1.434, 7.98, 11.52], [2.529, 9.743, 5.682], [4.06, 5.139, 9.791], [0.84, 8.974, 7.485], [9.66, 7.374, 8.97], [9.82, 1.981, 8.014], [0.315, 0.647, 5.994], [2.427, 8.708, 12.536], [5.934, 2.507, 5.588], [5.158, 8.145, 8.352], [5.056, 9.883, 10.599], [8.462, 2.04, 10.157], [3.202, 1.099, 9.047], [0.086, 7.552, 12.289], [5.305, 6.587, 7.97], [4.148, 0.88, 16.591], [7.894, 6.068, 7.489], [3.2, 5.649, 11.088], [7.062, 10.428, 5.542], [6.344, 3.105, 9.581], [6.581, 5.103, 5.43], [7.075, 1.338, 7.74], [5.059, 8.904, 5.305], [7.426, 7.683, 5.469], [5.188, 8.429, 9.907], [2.014, 6.668, 10.696], [6.203, 0.423, 10.099], [7.76, 3.522, 10.303], [0.003, 4.905, 6.017], [1.467, 10.311, 6.767], [2.9, 5.617, 5.811], [6.392, 8.9, 7.61], [5.436, 4.038, 5.895], [0.924, 8.918, 10.23], [4.122, 6.215, 12.221], [10.302, 3.417, 12.567], [0.161, 3.307, 5.864], [8.515, 2.015, 5.691], [7.533, 3.94, 11.806], [2.548, 4.253, 11.685], [0.307, 1.43, 10.543], [2.746, 2.384, 9.899], [0.221, 1.94, 12.131], [6.084, 1.612, 8.975], [7.073, 1.446, 6.122], [10.377, 5.223, 7.616], [4.625, 1.343, 8.319], [3.629, 8.592, 5.975], [8.654, 4.806, 9.631], [6.535, 8.962, 5.971], [9.963, 1.967, 6.394], [4.356, 5.309, 8.235], [4.341, 2.25, 12.1], [9.2, 5.596, 5.296], [2.949, 2.693, 11.487], [3.572, 10.451, 10.191], [6.341, 8.497, 12.981], [9.486, 10.114, 9.153], [1.372, 5.433, 5.343], [4.016, 4.548, 5.224], [2.956, 5.472, 7.437], [5.168, 4.098, 7.511], [2.117, 0.875, 7.841], [1.862, 1.877, 12.457], [3.246, 7.139, 5.404], [9.157, 5.873, 8.469], [9.9, 0.88, 12.992], [4.019, 7.547, 23.673], [9.364, 9.19, 18.01], [0.522, 10.362, 23.628], [5.589, 5.036, 19.42], [9.332, 4.308, 17.655], [0.521, 3.742, 22.138], [4.022, 8.993, 22.151], [6.043, 7.004, 19.153], [5.774, 5.157, 21.656], [2.228, 4.668, 19.371], [9.06, 5.044, 14.719], [5.949, 9.274, 17.738], [4.021, 3.741, 22.14], [7.525, 7.448, 16.437], [-0.087, 2.179, 16.008], [5.773, 10.406, 21.666], [0.52, 5.107, 23.613], [7.519, 10.361, 23.627], [7.523, 5.108, 23.613], [2.272, 5.155, 21.657], [5.801, 4.568, 17.566], [8.873, 6.705, 18.685], [4.255, 7.876, 18.36], [7.519, 2.303, 23.669], [4.425, 7.53, 16.435], [7.519, 7.548, 23.671], [5.414, 7.648, 14.008], [5.77, 6.403, 23.243], [4.989, 3.538, 16.065], [4.019, 2.301, 23.671], [0.521, 8.995, 22.153], [9.324, 4.982, 19.577], [5.958, 8.657, 15.709], [2.272, 2.627, 21.856], [9.271, 7.88, 21.861], [7.521, 8.994, 22.152], [9.27, 10.407, 21.671], [7.518, 8.201, 18.43], [5.77, 7.88, 21.86], [2.27, 10.408, 21.668], [9.27, 6.402, 23.243], [9.269, 1.16, 23.252], [2.271, 6.403, 23.243], [0.532, 9.093, 20.034], [8.926, 5.901, 16.388], [0.521, 2.303, 23.667], [9.457, 10.526, 19.54], [5.77, 1.156, 23.25], [0.749, 6.123, 19.353], [0.358, 7.735, 18.268], [3.75, 4.638, 14.951], [4.042, 3.758, 19.998], [8.759, 1.624, 18.72], [0.387, 3.695, 20.001], [0.781, 0.955, 18.962], [9.27, 2.628, 21.857], [4.025, 10.359, 23.625], [1.758, 3.706, 17.725], [4.022, 5.107, 23.613], [2.215, 8.525, 18.131], [7.65, 9.475, 19.991], [7.463, 4.218, 19.985], [0.004, 2.553, 17.855], [9.272, 5.155, 21.655], [5.769, 2.628, 21.856], [7.52, 3.742, 22.138], [2.272, 7.881, 21.861], [3.41, 0.46, 17.982], [2.271, 10.138, 19.425], [2.271, 1.158, 23.25], [4.012, 9.202, 19.991], [0.521, 7.548, 23.672], [1.633, 3.438, 14.885], [5.43, 1.732, 17.106], [7.388, 7.719, 12.086], [3.186, 6.93, 14.356], [0.124, 6.868, 16.496], [3.402, 1.954, 15.615], [5.934, 0.851, 19.325], [6.371, 3.357, 14.803], [8.589, 2.551, 14.367], [3.478, 0.241, 13.411], [7.079, 9.464, 14.099], [4.518, 10.153, 15.58], [3.647, 6.074, 18.953], [9.113, 9.407, 12.039], [9.186, 5.638, 12.372], [5.424, 4.317, 12.859]]}, "run_times": ["melt and quench of 2 cells with the learned potential PET-MAD, 64 runs (160 atoms): 2,060 to 5,392 s each on 4 vCPUs (AMD EPYC, Intel Xeon).", "r²SCAN relaxation, 127 runs (160 atoms): 83 to 706 s each on 16 vCPUs (AMD EPYC, Intel Xeon).", "HSE06 single point, 4 runs (160 atoms): 406 to 810 s each on 16 vCPUs (AMD EPYC, Intel Xeon)."]}